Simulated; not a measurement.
{"formula": "La2ScSn2", "space_group": "P4/mbm", "property": "magnetic moments under pressure", "method": {"name": "r²SCAN, from cells of slightly less and more volume with the shape and atoms relaxed, at 0 K", "program": "dft", "known_error": "In our tests of r²SCAN on three strongly magnetic metals, the net moment's fall with pressure was within 12% of the measured one in two of them, but three times too small in YFe₂, and in 29 crystals whose d ln m/d ln V was 1 or more, another meta-GGA found no magnetic order in half, and typically differed by a factor of two in the rest."}, "notes": ["The values leave out spin–orbit coupling."], "caution": "The crystal's structure or ground state is in some doubt; see the notes after the results.", "structure": {"cell": {"a": 7.984, "c": 4.791}, "sites": [["La", "4g", 0.1727, 0.6727, 0], ["Sc", "2b", 0, 0, 0.5], ["Sn", "4h", 0.3678, 0.8678, 0.5]], "relaxed_in": "r²SCAN", "starting_structure": "a calculated one from the Alexandria database"}, "values": {"log_moment_slope_with_log_volume": 2.03, "hydrostatic_bulk_modulus_GPa": 61.0}, "ground_state": {"method": "r²SCAN", "program": "dft", "energy_above_hull_meV_per_atom": 44, "magnetic_order": "ferromagnetic", "kind_of_order_is_decided_in_this_method": false}, "notes_on_the_results": {"notes": ["With 2% less and more volume (steps of 0.02 in ln V), and the shape and atoms relaxed, in the same magnetic order, the pressure changes by +1.27 and −1.17 GPa, which is a bulk modulus of 61.0 GPa. Each 1% of volume changes a by 0.36% and c by 0.29%.", "The integral of the spin density's size, which is 0.12 μB per atom, changes by −4.04% when squeezed and by +4.09% when stretched, so d ln m/d ln V is 2.03. The net moment changes by −0.020 and +0.021 μB per formula unit.", "The remaining notes are on the crystal's structure and ground state.", "The magnetic order is undecided, since a rougher run with opposed spins, which are slight within the atomic spheres, ended near or below parallel spins and wasn't followed up. DFT often gives a metal weak moments that the real one lacks, so this one's may not be real."]}, "run_times": {"this_property": ["r²SCAN relaxation in a fixed cell, 5 runs (10 atoms, 300 k-points, spin-polarised): from 29 s (2 steps) to 32 s (3 steps) on 16 vCPUs (Intel Xeon), summing to 2.5 min."]}}